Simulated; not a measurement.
{"formula": "V3Ga", "space_group": "Pm-3n", "property": "sound speeds, the Debye temperature, and rough estimates of the thermal conductivity", "method": {"name": "Christoffel's equation for sound, starting from the crystal as relaxed in r²SCAN+D3", "program": "dft", "run_in": "r²SCAN+D3", "by_quantity": ["Debye temperature, longitudinal speed of sound, transverse speed of sound: r²SCAN+D3, from the elastic constants"], "in_general": "The elastic constants, from strained cells in the ground state's own method, give the speeds and the Debye temperature. Cahill's model gives the conductivity of a glass, and Slack's formula a rough one for the crystal, with no scattering calculated and the anharmonicity guessed from Poisson's ratio. In our test on 51 measured crystals, with r²SCAN's elastic constants, Slack's was typically off by a factor of 2.6, either way. The ground state's own program gives the stresses. Our own scripts fit the elastic constants to them, and apply the published formulas.", "as_run": ["These figures are from a single magnetic domain's constants, so the speeds along each axis depend on which domain that is."]}, "values": {"longitudinal_sound_speed_of_a_polycrystal_in_km/s": 5.88, "shear_sound_speed_of_a_polycrystal_in_km/s": 3.14, "Debye_mean_of_the_sound_speeds_in_km/s": 3.5, "highest_sound_speed_in_any_direction_in_km/s": 5.99, "lowest_sound_speed_in_any_direction_in_km/s": 2.81, "acoustic_impedance_of_a_polycrystal_in_MRayl": 39.8, "Debye_temperature_from_the_elastic_constants_in_K": 437, "least_lattice_thermal_conductivity_at_300_K_by_Cahill's_model_in_W/(m_K)": 1.03, "lattice_thermal_conductivity_at_300_K_by_Slack's_formula_in_W/(m_K)": null}, "structure": {"cell": {"a": 4.778}, "sites": [["V", "6c", 0.25, 0, 0.5], ["Ga", "2a", 0, 0, 0]], "relaxed_in": "r²SCAN+D3", "starting_structure": "a calculated one from the Materials Project"}, "notes_on_the_results": {"notes": ["Sound, from the elastic constants by the DFT code's r²SCAN+D3: in a polycrystal 5.88 km/s lengthwise and 3.14 in shear, from a bulk modulus of 145 GPa, a shear modulus of 67.0 GPa and a density of 6.78 g/cm³. Its acoustic impedance is 39.8 MRayl.", "The three waves' speeds in km/s are 5.98, 3.33 and 2.85 along a. Over all directions they range from 2.81 to 5.99.", "Debye temperature: 437 K, from a mean speed of 3.50 km/s, which is over the single crystal's directions and weights the slowest waves most.", "Cahill's model gives 1.03 W/(m K) at 300 K for the conductivity that its lattice would have as a glass, which is roughly the least that it could have.", "In r²SCAN+D3 it is a metal, whose electrons carry and scatter heat, so Slack's estimate is left out.", "Its magnetic order has less symmetry than the crystal. These figures are from a single magnetic domain's constants, so the speeds along each axis depend on which domain that is."]}, "run_times": {"this_calculation": ["r²SCAN+D3 relaxation in a fixed cell for the elastic constants, 5 runs (8 atoms, 14×14×14 k-mesh, spin-polarised): from 97 s (2 steps) to 12 min (6 steps) on 16 vCPUs (AMD EPYC), summing to 43 min."]}}